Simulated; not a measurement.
{"material": "amorphous Hf₀.₅Nb₀.₅O₁.₃₇N₀.₅₉ on GaN", "family": "amorphous insulators on GaN and silicon carbide", "design": {"channel": "GaN", "host": "Nb", "guest": "Hf", "share": 0.5, "nitrogen": 0.3}, "what": "one periodic stack of amorphous Hf₀.₅Nb₀.₅O₁.₃₇N₀.₅₉ and GaN(0001), with two interfaces", "formula": "Ga120Hf18Nb18H18N144O54", "method": "Quenched from the melt with the learned potential PET-MAD, and partly relaxed in r²SCAN with the channel's inner planes held. The barriers use this stack's line-up, HSE06 edges for the channel, and dielectric-dependent PBE0 edges for the vibrating glass. The channel is two mirrored halves, whose backs are capped with hydrogen and face each other across a gap.", "check_against_measurements": {"summary": "Barriers for holes were compared with 18 photoemission values from three groups, mostly of simple oxides on GaN. A change of insulator within one group's values was 0.63 eV off, against 1.03 eV for predicting no change, but among the metal oxides alone it was hardly better than predicting no change. Barriers for electrons failed the same check (1.6 eV off, no better than no change), and oxynitrides, the interface's own dipole and the other properties are unchecked.", "properties": {"barrier for holes": {"bar": "missed, with an error in a change of 0.63 eV, where 0.5 was allowed and predicting no change gives 1.03", "least_change_taken_as_resolved": "0.65 eV"}}, "failed": {"barrier for electrons": "an error in a change of 1.63 eV, against a bar of 0.50 and 1.60 for predicting no change"}}, "known_limit": "Against 12 measured cases on GaN and SiC, ten of this method's conduction edges were within about 0.8 eV, as often high as low. MgO's was about 3 eV too low, and that of an oxide of Al and Ti 1.5 eV too high. So a change in the barrier for electrons between insulators was no better than predicting none.", "caveats": ["By our own rule, a cell is partly crystallised if its cations' strongest Bragg peak is over half a perfect crystal's. Glassy ones have 0.15 to 0.4 of it, and some lie between.", "The hybrid's gaps of these glasses can miss those of real films by about 2 eV either way. Silica's is 9.9 eV against a measured 8.9 (Afanas'ev and Stesmans, 2000), and MgO's barriers on GaN are 2.3 eV for holes and 0.1 for electrons, against a measured 1.2 and 2.8 (Supardan and colleagues, 2019)."], "against_photoemission": "This very pair wasn't compared. In the check's HfO₂ on GaN, the barrier for holes is 0.31 eV above the median of 2 series of measurements (whose values span 1.3 eV). Nitrogen moves the valence edge, and this design may miss by another amount.", "quench_ps": 13.8, "partly_crystallised": false, "strongest_bragg_peak_of_the_cations": 0.293, "barriers_ev": {"electrons": 0.599, "holes": -0.101}, "r2scan_gap_at_one_k_point_ev": 2.277, "largest_force_left_ev_angstrom": 0.054, "structure_from_learned_potential": {"lattice_angstrom": [[9.567, 5.524, 0.0], [-9.567, 5.524, 0.0], [0.0, 0.0, 44.553]], "sites_fractional": [["Ga", 0.9914, 0.4969, 0.6282], ["Ga", 0.1565, 0.829, 0.6301], ["Ga", 0.9958, 0.999, 0.6274], ["Ga", 0.1604, 0.3315, 0.6288], ["Ga", 0.3264, 0.6622, 0.6295], ["Ga", 0.3234, 0.1639, 0.6319], ["Ga", 0.492, 0.4951, 0.6282], ["Ga", 0.6563, 0.8269, 0.624], ["Ga", 0.4875, 0.9987, 0.6312], ["Ga", 0.661, 0.3299, 0.6323], ["Ga", 0.8235, 0.6616, 0.6271], ["Ga", 0.8199, 0.1589, 0.6318], ["N", 0.1607, 0.6648, 0.6154], ["N", 0.3217, 0.9971, 0.616], ["N", 0.1616, 0.166, 0.6151], ["N", 0.3254, 0.4965, 0.6142], ["N", 0.4894, 0.8329, 0.6155], ["N", 0.4929, 0.3264, 0.6168], ["N", 0.6589, 0.6604, 0.6131], ["N", 0.8273, 0.9978, 0.6148], ["N", 0.6575, 0.1617, 0.6161], ["N", 0.8248, 0.4943, 0.6149], ["N", 0.9922, 0.8306, 0.6149], ["N", 0.9885, 0.3265, 0.6166], ["Ga", 0.1663, 0.6669, 0.5714], ["Ga", 0.332, 0.0, 0.572], ["Ga", 0.1673, 0.1671, 0.5713], ["Ga", 0.3325, 0.4998, 0.5709], ["Ga", 0.4973, 0.8339, 0.5712], ["Ga", 0.4994, 0.3317, 0.5723], ["Ga", 0.6659, 0.6651, 0.57], ["Ga", 0.8334, 0.0012, 0.5709], ["Ga", 0.6656, 0.1661, 0.5722], ["Ga", 0.8316, 0.4982, 0.5712], ["Ga", 0.9997, 0.8331, 0.571], ["Ga", 0.9982, 0.3319, 0.5719], ["N", 0.0, 0.5, 0.5571], ["N", 0.1667, 0.8333, 0.5571], ["N", 0.0, 0.0, 0.5571], ["N", 0.1667, 0.3333, 0.5571], ["N", 0.3333, 0.6667, 0.5571], ["N", 0.3333, 0.1667, 0.5571], ["N", 0.5, 0.5, 0.5571], ["N", 0.6667, 0.8333, 0.5571], ["N", 0.5, 0.0, 0.5571], ["N", 0.6667, 0.3333, 0.5571], ["N", 0.8333, 0.6667, 0.5571], ["N", 0.8333, 0.1667, 0.5571], ["Ga", 0.0, 0.5, 0.5132], ["Ga", 0.1667, 0.8333, 0.5132], ["Ga", 0.0, 0.0, 0.5132], ["Ga", 0.1667, 0.3333, 0.5132], ["Ga", 0.3333, 0.6667, 0.5132], ["Ga", 0.3333, 0.1667, 0.5132], ["Ga", 0.5, 0.5, 0.5132], ["Ga", 0.6667, 0.8333, 0.5132], ["Ga", 0.5, 0.0, 0.5132], ["Ga", 0.6667, 0.3333, 0.5132], ["Ga", 0.8333, 0.6667, 0.5132], ["Ga", 0.8333, 0.1667, 0.5132], ["N", 0.1667, 0.6667, 0.4988], ["N", 0.3333, 1.0, 0.4988], ["N", 0.1667, 0.1667, 0.4988], ["N", 0.3333, 0.5, 0.4988], ["N", 0.5, 0.8333, 0.4988], ["N", 0.5, 0.3333, 0.4988], ["N", 0.6667, 0.6667, 0.4988], ["N", 0.8333, 1.0, 0.4988], ["N", 0.6667, 0.1667, 0.4988], ["N", 0.8333, 0.5, 0.4988], ["N", 0.0, 0.8333, 0.4988], ["N", 1.0, 0.3333, 0.4988], ["Ga", 0.1667, 0.6667, 0.4549], ["Ga", 0.3333, 1.0, 0.4549], ["Ga", 0.1667, 0.1667, 0.4549], ["Ga", 0.3333, 0.5, 0.4549], ["Ga", 0.5, 0.8333, 0.4549], ["Ga", 0.5, 0.3333, 0.4549], ["Ga", 0.6667, 0.6667, 0.4549], ["Ga", 0.8333, 1.0, 0.4549], ["Ga", 0.6667, 0.1667, 0.4549], ["Ga", 0.8333, 0.5, 0.4549], ["Ga", 0.0, 0.8333, 0.4549], ["Ga", 1.0, 0.3333, 0.4549], ["N", 0.0, 0.5, 0.4405], ["N", 0.1667, 0.8333, 0.4405], ["N", 0.0, 0.0, 0.4405], ["N", 0.1667, 0.3333, 0.4405], ["N", 0.3333, 0.6667, 0.4405], ["N", 0.3333, 0.1667, 0.4405], ["N", 0.5, 0.5, 0.4405], ["N", 0.6667, 0.8333, 0.4405], ["N", 0.5, 0.0, 0.4405], ["N", 0.6667, 0.3333, 0.4405], ["N", 0.8333, 0.6667, 0.4405], ["N", 0.8333, 0.1667, 0.4405], ["Ga", 0.0, 0.5, 0.3966], ["Ga", 0.1667, 0.8333, 0.3966], ["Ga", 0.0, 0.0, 0.3966], ["Ga", 0.1667, 0.3333, 0.3966], ["Ga", 0.3333, 0.6667, 0.3966], ["Ga", 0.3333, 0.1667, 0.3966], ["Ga", 0.5, 0.5, 0.3966], ["Ga", 0.6667, 0.8333, 0.3966], ["Ga", 0.5, 0.0, 0.3966], ["Ga", 0.6667, 0.3333, 0.3966], ["Ga", 0.8333, 0.6667, 0.3966], ["Ga", 0.8333, 0.1667, 0.3966], ["N", 0.1667, 0.6667, 0.3822], ["N", 0.3333, 1.0, 0.3822], ["N", 0.1667, 0.1667, 0.3822], ["N", 0.3333, 0.5, 0.3822], ["N", 0.5, 0.8333, 0.3822], ["N", 0.5, 0.3333, 0.3822], ["N", 0.6667, 0.6667, 0.3822], ["N", 0.8333, 1.0, 0.3822], ["N", 0.6667, 0.1667, 0.3822], ["N", 0.8333, 0.5, 0.3822], ["N", 0.0, 0.8333, 0.3822], ["N", 1.0, 0.3333, 0.3822], ["H", 0.3333, 1.0, 0.3593], ["H", 0.1667, 0.1667, 0.3593], ["H", 0.3333, 0.5, 0.3593], ["H", 0.5, 0.8333, 0.3593], ["H", 0.6667, 0.6667, 0.3593], ["H", 0.6667, 0.1667, 0.3593], ["H", 0.8333, 0.5, 0.3593], ["H", 0.0, 0.8333, 0.3593], ["H", 1.0, 0.3333, 0.3593], ["Ga", 0.0063, 0.5023, 0.0002], ["Ga", 0.1709, 0.8348, 0.0065], ["Ga", 0.0074, 0.0062, 0.9997], ["Ga", 0.169, 0.3328, 0.0023], ["Ga", 0.3394, 0.6683, 1.0], ["Ga", 0.3405, 0.1728, 0.9986], ["Ga", 0.5028, 0.5029, 0.0025], ["Ga", 0.6716, 0.8392, 0.9995], ["Ga", 0.4993, 0.9981, 0.9989], ["Ga", 0.6737, 0.3342, 0.0007], ["Ga", 0.8385, 0.6714, 0.0007], ["Ga", 0.8369, 0.1714, 0.9968], ["N", 0.1714, 0.6634, 0.0164], ["N", 0.3397, 0.0084, 0.015], ["N", 0.173, 0.1675, 0.0147], ["N", 0.3359, 0.5008, 0.0154], ["N", 0.5043, 0.8355, 0.0146], ["N", 0.5077, 0.3372, 0.0143], ["N", 0.6702, 0.6715, 0.0146], ["N", 0.8395, 0.0055, 0.0132], ["N", 0.6683, 0.1647, 0.0131], ["N", 0.8384, 0.5024, 0.014], ["N", 0.0033, 0.8399, 0.0153], ["N", 0.0002, 0.3319, 0.0146], ["Ga", 0.1671, 0.6644, 0.0593], ["Ga", 0.3359, 0.0028, 0.0586], ["Ga", 0.1676, 0.1662, 0.0584], ["Ga", 0.3335, 0.5006, 0.0589], ["Ga", 0.5005, 0.8336, 0.0581], ["Ga", 0.5009, 0.3333, 0.0583], ["Ga", 0.6673, 0.668, 0.0584], ["Ga", 0.8342, 0.0014, 0.0575], ["Ga", 0.6672, 0.1657, 0.0576], ["Ga", 0.8343, 0.5003, 0.0581], ["Ga", 0.9995, 0.8346, 0.0589], ["Ga", 0.9991, 0.3325, 0.0581], ["N", 0.0, 0.5, 0.0727], ["N", 0.1667, 0.8333, 0.0727], ["N", 0.0, 0.0, 0.0727], ["N", 0.1667, 0.3333, 0.0727], ["N", 0.3333, 0.6667, 0.0727], ["N", 0.3333, 0.1667, 0.0727], ["N", 0.5, 0.5, 0.0727], ["N", 0.6667, 0.8333, 0.0727], ["N", 0.5, 0.0, 0.0727], ["N", 0.6667, 0.3333, 0.0727], ["N", 0.8333, 0.6667, 0.0727], ["N", 0.8333, 0.1667, 0.0727], ["Ga", 0.0, 0.5, 0.1166], ["Ga", 0.1667, 0.8333, 0.1166], ["Ga", 0.0, 0.0, 0.1166], ["Ga", 0.1667, 0.3333, 0.1166], ["Ga", 0.3333, 0.6667, 0.1166], ["Ga", 0.3333, 0.1667, 0.1166], ["Ga", 0.5, 0.5, 0.1166], ["Ga", 0.6667, 0.8333, 0.1166], ["Ga", 0.5, 0.0, 0.1166], ["Ga", 0.6667, 0.3333, 0.1166], ["Ga", 0.8333, 0.6667, 0.1166], ["Ga", 0.8333, 0.1667, 0.1166], ["N", 0.1667, 0.6667, 0.131], ["N", 0.3333, 1.0, 0.131], ["N", 0.1667, 0.1667, 0.131], ["N", 0.3333, 0.5, 0.131], ["N", 0.5, 0.8333, 0.131], ["N", 0.5, 0.3333, 0.131], ["N", 0.6667, 0.6667, 0.131], ["N", 0.8333, 1.0, 0.131], ["N", 0.6667, 0.1667, 0.131], ["N", 0.8333, 0.5, 0.131], ["N", 0.0, 0.8333, 0.131], ["N", 1.0, 0.3333, 0.131], ["Ga", 0.1667, 0.6667, 0.1749], ["Ga", 0.3333, 1.0, 0.1749], ["Ga", 0.1667, 0.1667, 0.1749], ["Ga", 0.3333, 0.5, 0.1749], ["Ga", 0.5, 0.8333, 0.1749], ["Ga", 0.5, 0.3333, 0.1749], ["Ga", 0.6667, 0.6667, 0.1749], ["Ga", 0.8333, 1.0, 0.1749], ["Ga", 0.6667, 0.1667, 0.1749], ["Ga", 0.8333, 0.5, 0.1749], ["Ga", 0.0, 0.8333, 0.1749], ["Ga", 1.0, 0.3333, 0.1749], ["N", 0.0, 0.5, 0.1892], ["N", 0.1667, 0.8333, 0.1892], ["N", 0.0, 0.0, 0.1892], ["N", 0.1667, 0.3333, 0.1892], ["N", 0.3333, 0.6667, 0.1892], ["N", 0.3333, 0.1667, 0.1892], ["N", 0.5, 0.5, 0.1892], ["N", 0.6667, 0.8333, 0.1892], ["N", 0.5, 0.0, 0.1892], ["N", 0.6667, 0.3333, 0.1892], ["N", 0.8333, 0.6667, 0.1892], ["N", 0.8333, 0.1667, 0.1892], ["Ga", 0.0, 0.5, 0.2332], ["Ga", 0.1667, 0.8333, 0.2332], ["Ga", 0.0, 0.0, 0.2332], ["Ga", 0.1667, 0.3333, 0.2332], ["Ga", 0.3333, 0.6667, 0.2332], ["Ga", 0.3333, 0.1667, 0.2332], ["Ga", 0.5, 0.5, 0.2332], ["Ga", 0.6667, 0.8333, 0.2332], ["Ga", 0.5, 0.0, 0.2332], ["Ga", 0.6667, 0.3333, 0.2332], ["Ga", 0.8333, 0.6667, 0.2332], ["Ga", 0.8333, 0.1667, 0.2332], ["N", 0.1667, 0.6667, 0.2475], ["N", 0.3333, 1.0, 0.2475], ["N", 0.1667, 0.1667, 0.2475], ["N", 0.3333, 0.5, 0.2475], ["N", 0.5, 0.8333, 0.2475], ["N", 0.5, 0.3333, 0.2475], ["N", 0.6667, 0.6667, 0.2475], ["N", 0.8333, 1.0, 0.2475], ["N", 0.6667, 0.1667, 0.2475], ["N", 0.8333, 0.5, 0.2475], ["N", 0.0, 0.8333, 0.2475], ["N", 1.0, 0.3333, 0.2475], ["H", 0.3333, 1.0, 0.2704], ["H", 0.1667, 0.1667, 0.2704], ["H", 0.3333, 0.5, 0.2704], ["H", 0.5, 0.8333, 0.2704], ["H", 0.6667, 0.6667, 0.2704], ["H", 0.6667, 0.1667, 0.2704], ["H", 0.8333, 0.5, 0.2704], ["H", 0.0, 0.8333, 0.2704], ["H", 1.0, 0.3333, 0.2704], ["N", 0.1294, 0.8231, 0.6738], ["O", 0.4982, 0.6927, 0.8917], ["Hf", 0.6301, 0.1565, 0.6988], ["O", 0.8543, 0.0682, 0.8947], ["Nb", 0.8404, 0.0123, 0.9368], ["O", 0.4526, 0.1164, 0.7269], ["O", 0.3539, 0.2501, 0.8052], ["Hf", 0.9192, 0.9329, 0.8672], ["O", 0.0054, 0.5183, 0.6703], ["O", 0.2429, 0.5727, 0.8491], ["Nb", 0.5342, 0.3584, 0.9381], ["O", 0.4632, 0.5501, 0.8332], ["N", 0.6823, 0.8551, 0.9559], ["O", 0.1513, 0.3315, 0.6708], ["Nb", 0.9968, 0.6209, 0.7642], ["O", 0.1662, 0.4088, 0.7889], ["O", 0.0505, 0.5777, 0.7244], ["O", 0.8303, 0.647, 0.6687], ["O", 0.6725, 0.3233, 0.9574], ["Hf", 0.3401, 0.6073, 0.806], ["Hf", 0.0062, 0.947, 0.759], ["O", 0.8699, 0.8697, 0.9114], ["N", 0.1761, 0.0733, 0.8902], ["N", 0.2587, 0.848, 0.8475], ["Nb", 0.1738, 0.8319, 0.8074], ["O", 0.2417, 0.6477, 0.9056], ["Hf", 0.7725, 0.1351, 0.8593], ["O", 0.0202, 0.0506, 0.9558], ["O", 0.7985, 0.8748, 0.7694], ["Nb", 0.9745, 0.6668, 0.6922], ["O", 0.1811, 0.8076, 0.9673], ["O", 0.2311, 0.3687, 0.9062], ["N", 0.71, 0.5884, 0.7845], ["N", 0.1587, 0.6683, 0.7895], ["Nb", 0.277, 0.4212, 0.752], ["N", 0.4867, 0.3064, 0.8995], ["Hf", 0.4883, 0.0036, 0.8233], ["O", 0.1096, 0.7909, 0.9181], ["O", 0.3253, 0.6417, 0.671], ["Nb", 0.5456, 0.459, 0.8022], ["O", 0.4895, 0.506, 0.6684], ["O", 0.6922, 0.822, 0.7191], ["N", 0.0084, 0.7915, 0.7844], ["Nb", 0.5943, 0.284, 0.8648], ["O", 0.8373, 0.4983, 0.9153], ["Hf", 0.0227, 0.2225, 0.8096], ["O", 0.881, 0.0503, 0.8366], ["Nb", 0.2759, 0.9823, 0.6984], ["N", 0.5911, 0.0213, 0.7817], ["Nb", 0.125, 0.3994, 0.8682], ["O", 0.9317, 0.0537, 0.7244], ["Hf", 0.3623, 0.1669, 0.761], ["O", 0.4439, 0.7947, 0.8251], ["O", 0.5714, 0.9544, 0.7242], ["O", 0.8753, 0.4538, 0.7814], ["Nb", 0.1777, 0.9007, 0.8821], ["O", 0.415, 0.1282, 0.851], ["N", 0.3516, 0.6636, 0.9565], ["Hf", 0.5418, 0.6769, 0.9351], ["O", 0.1791, 0.3317, 0.961], ["O", 0.2755, 0.1401, 0.6737], ["Nb", 0.5996, 0.6032, 0.8669], ["O", 0.8532, 0.6917, 0.9609], ["O", 0.674, 0.3137, 0.6729], ["N", 0.667, 0.2064, 0.8296], ["N", 0.9654, 0.3191, 0.8453], ["N", 0.4352, 0.5177, 0.778], ["Hf", 0.1737, 0.4836, 0.9365], ["Hf", 0.1514, 0.4944, 0.6954], ["O", 0.9816, 0.7816, 0.8732], ["O", 0.2796, 0.842, 0.7244], ["O", 0.652, 0.5933, 0.9112], ["N", 0.7404, 0.7603, 0.854], ["N", 0.3611, 0.2129, 0.9559], ["O", 0.0083, 0.3803, 0.9055], ["O", 0.0135, 0.4791, 0.9591], ["Hf", 0.8923, 0.6985, 0.919], ["O", 0.6533, 0.8072, 0.6654], ["Hf", 0.3816, 0.7735, 0.8706], ["O", 0.5638, 0.3042, 0.7758], ["Hf", 0.1387, 0.1832, 0.7031], ["N", 0.774, 0.1057, 0.6749], ["O", 0.9844, 0.0126, 0.6701], ["Hf", 0.2018, 0.1951, 0.9293], ["N", 0.7193, 0.2418, 0.8922], ["Nb", 0.4242, 0.897, 0.7538], ["O", 0.5707, 0.9694, 0.8626], ["O", 0.3307, 0.5676, 0.7222], ["Hf", 0.719, 0.2536, 0.7824], ["Hf", 0.7425, 0.0185, 0.7534], ["O", 0.5825, 0.5598, 0.7241], ["O", 0.4094, 0.7382, 0.7681], ["Nb", 0.8066, 0.9635, 0.687], ["Nb", 0.3021, 0.813, 0.9391], ["O", 0.1083, 0.9783, 0.8353], ["O", 0.0909, 0.1102, 0.7848], ["N", 0.1698, 0.0191, 0.7278], ["N", 0.3322, 0.9792, 0.7859], ["O", 0.3584, 0.9137, 0.9008], ["O", 0.4546, 0.0159, 0.6726], ["N", 0.8318, 0.1716, 0.9531], ["N", 0.6252, 0.4497, 0.8455], ["N", 0.1773, 0.2743, 0.8476], ["Nb", 0.2537, 0.1604, 0.8412], ["Nb", 0.7264, 0.6823, 0.7479], ["O", 0.7446, 0.2128, 0.7372], ["O", 0.8658, 0.1801, 0.7821], ["O", 0.4585, 0.9572, 0.9585], ["O", 0.5065, 0.5065, 0.9598], ["Nb", 0.8323, 0.3318, 0.9256], ["Hf", 0.5079, 0.6496, 0.6942], ["N", 0.9016, 0.7087, 0.7305], ["O", 0.0982, 0.334, 0.7248], ["N", 0.306, 0.2849, 0.7348]]}, "structure_after_r2scan": {"lattice_angstrom": [[9.567, 5.524, 0.0], [-9.567, 5.524, 0.0], [0.0, 0.0, 44.553]], "sites_fractional": [["Ga", 0.9933, 0.4997, 0.6293], ["Ga", 0.1576, 0.8314, 0.6306], ["Ga", 0.9975, 0.0013, 0.6276], ["Ga", 0.161, 0.334, 0.6299], ["Ga", 0.3266, 0.6639, 0.6295], ["Ga", 0.3245, 0.1659, 0.6323], ["Ga", 0.4928, 0.4972, 0.628], ["Ga", 0.6601, 0.8294, 0.624], ["Ga", 0.4883, 0.0001, 0.6312], ["Ga", 0.6621, 0.3309, 0.6324], ["Ga", 0.8252, 0.6625, 0.6277], ["Ga", 0.8206, 0.1604, 0.632], ["N", 0.1614, 0.6672, 0.6154], ["N", 0.3227, 0.9993, 0.616], ["N", 0.1631, 0.1691, 0.6154], ["N", 0.3253, 0.4979, 0.6142], ["N", 0.4918, 0.8343, 0.6157], ["N", 0.4941, 0.3283, 0.6169], ["N", 0.661, 0.6618, 0.6131], ["N", 0.8296, 0.0006, 0.6144], ["N", 0.658, 0.1627, 0.616], ["N", 0.8262, 0.4953, 0.6151], ["N", 0.993, 0.8322, 0.6149], ["N", 0.9898, 0.3289, 0.6168], ["Ga", 0.1662, 0.6671, 0.5717], ["Ga", 0.3319, 0.0003, 0.5722], ["Ga", 0.1676, 0.1679, 0.5716], ["Ga", 0.3321, 0.4997, 0.5712], ["Ga", 0.4975, 0.834, 0.5715], ["Ga", 0.4995, 0.3317, 0.5725], ["Ga", 0.6663, 0.6652, 0.5702], ["Ga", 0.8339, 0.0017, 0.5709], ["Ga", 0.6657, 0.1662, 0.5723], ["Ga", 0.832, 0.4983, 0.5715], ["Ga", 0.9996, 0.8332, 0.5713], ["Ga", 0.9983, 0.3323, 0.5723], ["N", 0.0, 0.5, 0.5571], ["N", 0.1667, 0.8333, 0.5571], ["N", 0.0, 0.0, 0.5571], ["N", 0.1667, 0.3333, 0.5571], ["N", 0.3333, 0.6667, 0.5571], ["N", 0.3333, 0.1667, 0.5571], ["N", 0.5, 0.5, 0.5571], ["N", 0.6667, 0.8333, 0.5571], ["N", 0.5, 0.0, 0.5571], ["N", 0.6667, 0.3333, 0.5571], ["N", 0.8333, 0.6667, 0.5571], ["N", 0.8333, 0.1667, 0.5571], ["Ga", 0.0, 0.5, 0.5132], ["Ga", 0.1667, 0.8333, 0.5132], ["Ga", 0.0, 0.0, 0.5132], ["Ga", 0.1667, 0.3333, 0.5132], ["Ga", 0.3333, 0.6667, 0.5132], ["Ga", 0.3333, 0.1667, 0.5132], ["Ga", 0.5, 0.5, 0.5132], ["Ga", 0.6667, 0.8333, 0.5132], ["Ga", 0.5, 0.0, 0.5132], ["Ga", 0.6667, 0.3333, 0.5132], ["Ga", 0.8333, 0.6667, 0.5132], ["Ga", 0.8333, 0.1667, 0.5132], ["N", 0.1667, 0.6667, 0.4988], ["N", 0.3333, 1.0, 0.4988], ["N", 0.1667, 0.1667, 0.4988], ["N", 0.3333, 0.5, 0.4988], ["N", 0.5, 0.8333, 0.4988], ["N", 0.5, 0.3333, 0.4988], ["N", 0.6667, 0.6667, 0.4988], ["N", 0.8333, 1.0, 0.4988], ["N", 0.6667, 0.1667, 0.4988], ["N", 0.8333, 0.5, 0.4988], ["N", 0.0, 0.8333, 0.4988], ["N", 1.0, 0.3333, 0.4988], ["Ga", 0.1667, 0.6667, 0.4549], ["Ga", 0.3333, 1.0, 0.4549], ["Ga", 0.1667, 0.1667, 0.4549], ["Ga", 0.3333, 0.5, 0.4549], ["Ga", 0.5, 0.8333, 0.4549], ["Ga", 0.5, 0.3333, 0.4549], ["Ga", 0.6667, 0.6667, 0.4549], ["Ga", 0.8333, 1.0, 0.4549], ["Ga", 0.6667, 0.1667, 0.4549], ["Ga", 0.8333, 0.5, 0.4549], ["Ga", 0.0, 0.8333, 0.4549], ["Ga", 1.0, 0.3333, 0.4549], ["N", 0.0, 0.5, 0.4405], ["N", 0.1667, 0.8333, 0.4405], ["N", 0.0, 0.0, 0.4405], ["N", 0.1667, 0.3333, 0.4405], ["N", 0.3333, 0.6667, 0.4405], ["N", 0.3333, 0.1667, 0.4405], ["N", 0.5, 0.5, 0.4405], ["N", 0.6667, 0.8333, 0.4405], ["N", 0.5, 0.0, 0.4405], ["N", 0.6667, 0.3333, 0.4405], ["N", 0.8333, 0.6667, 0.4405], ["N", 0.8333, 0.1667, 0.4405], ["Ga", 0.0, 0.5, 0.3966], ["Ga", 0.1667, 0.8333, 0.3966], ["Ga", 0.0, 0.0, 0.3966], ["Ga", 0.1667, 0.3333, 0.3966], ["Ga", 0.3333, 0.6667, 0.3966], ["Ga", 0.3333, 0.1667, 0.3966], ["Ga", 0.5, 0.5, 0.3966], ["Ga", 0.6667, 0.8333, 0.3966], ["Ga", 0.5, 0.0, 0.3966], ["Ga", 0.6667, 0.3333, 0.3966], ["Ga", 0.8333, 0.6667, 0.3966], ["Ga", 0.8333, 0.1667, 0.3966], ["N", 0.1667, 0.6667, 0.3822], ["N", 0.3333, 1.0, 0.3822], ["N", 0.1667, 0.1667, 0.3822], ["N", 0.3333, 0.5, 0.3822], ["N", 0.5, 0.8333, 0.3822], ["N", 0.5, 0.3333, 0.3822], ["N", 0.6667, 0.6667, 0.3822], ["N", 0.8333, 1.0, 0.3822], ["N", 0.6667, 0.1667, 0.3822], ["N", 0.8333, 0.5, 0.3822], ["N", 0.0, 0.8333, 0.3822], ["N", 1.0, 0.3333, 0.3822], ["H", 0.3333, 1.0, 0.3593], ["H", 0.1667, 0.1667, 0.3593], ["H", 0.3333, 0.5, 0.3593], ["H", 0.5, 0.8333, 0.3593], ["H", 0.6667, 0.6667, 0.3593], ["H", 0.6667, 0.1667, 0.3593], ["H", 0.8333, 0.5, 0.3593], ["H", 0.0, 0.8333, 0.3593], ["H", 1.0, 0.3333, 0.3593], ["Ga", 0.0106, 0.5029, 1.0], ["Ga", 0.1732, 0.833, 0.0058], ["Ga", 0.01, 0.0069, 0.9997], ["Ga", 0.1719, 0.3335, 0.002], ["Ga", 0.3433, 0.6689, 0.9992], ["Ga", 0.3414, 0.1711, 0.9985], ["Ga", 0.5062, 0.503, 0.0016], ["Ga", 0.674, 0.8399, 0.9987], ["Ga", 0.5018, 0.9984, 0.999], ["Ga", 0.6777, 0.3345, 0.0008], ["Ga", 0.8424, 0.6731, 0.0004], ["Ga", 0.8396, 0.1719, 0.9964], ["N", 0.1749, 0.6629, 0.0166], ["N", 0.3412, 0.0071, 0.0148], ["N", 0.1756, 0.1684, 0.0147], ["N", 0.34, 0.5014, 0.0151], ["N", 0.5074, 0.8362, 0.0145], ["N", 0.51, 0.3369, 0.0138], ["N", 0.6729, 0.6718, 0.014], ["N", 0.8417, 0.0056, 0.013], ["N", 0.671, 0.1649, 0.0133], ["N", 0.8422, 0.5038, 0.0137], ["N", 0.0074, 0.8409, 0.0153], ["N", 0.0031, 0.332, 0.0146], ["Ga", 0.1676, 0.6644, 0.0592], ["Ga", 0.3358, 0.0025, 0.0584], ["Ga", 0.1678, 0.1664, 0.0583], ["Ga", 0.334, 0.5009, 0.0585], ["Ga", 0.5007, 0.8335, 0.0579], ["Ga", 0.501, 0.3335, 0.0581], ["Ga", 0.6675, 0.6681, 0.058], ["Ga", 0.8343, 0.0012, 0.0573], ["Ga", 0.6674, 0.1656, 0.0575], ["Ga", 0.8349, 0.5007, 0.058], ["Ga", 0.0002, 0.8349, 0.0588], ["Ga", 0.9995, 0.3325, 0.058], ["N", 0.0, 0.5, 0.0727], ["N", 0.1667, 0.8333, 0.0727], ["N", 0.0, 0.0, 0.0727], ["N", 0.1667, 0.3333, 0.0727], ["N", 0.3333, 0.6667, 0.0727], ["N", 0.3333, 0.1667, 0.0727], ["N", 0.5, 0.5, 0.0727], ["N", 0.6667, 0.8333, 0.0727], ["N", 0.5, 0.0, 0.0727], ["N", 0.6667, 0.3333, 0.0727], ["N", 0.8333, 0.6667, 0.0727], ["N", 0.8333, 0.1667, 0.0727], ["Ga", 0.0, 0.5, 0.1166], ["Ga", 0.1667, 0.8333, 0.1166], ["Ga", 0.0, 0.0, 0.1166], ["Ga", 0.1667, 0.3333, 0.1166], ["Ga", 0.3333, 0.6667, 0.1166], ["Ga", 0.3333, 0.1667, 0.1166], ["Ga", 0.5, 0.5, 0.1166], ["Ga", 0.6667, 0.8333, 0.1166], ["Ga", 0.5, 0.0, 0.1166], ["Ga", 0.6667, 0.3333, 0.1166], ["Ga", 0.8333, 0.6667, 0.1166], ["Ga", 0.8333, 0.1667, 0.1166], ["N", 0.1667, 0.6667, 0.131], ["N", 0.3333, 1.0, 0.131], ["N", 0.1667, 0.1667, 0.131], ["N", 0.3333, 0.5, 0.131], ["N", 0.5, 0.8333, 0.131], ["N", 0.5, 0.3333, 0.131], ["N", 0.6667, 0.6667, 0.131], ["N", 0.8333, 1.0, 0.131], ["N", 0.6667, 0.1667, 0.131], ["N", 0.8333, 0.5, 0.131], ["N", 0.0, 0.8333, 0.131], ["N", 1.0, 0.3333, 0.131], ["Ga", 0.1667, 0.6667, 0.1749], ["Ga", 0.3333, 1.0, 0.1749], ["Ga", 0.1667, 0.1667, 0.1749], ["Ga", 0.3333, 0.5, 0.1749], ["Ga", 0.5, 0.8333, 0.1749], ["Ga", 0.5, 0.3333, 0.1749], ["Ga", 0.6667, 0.6667, 0.1749], ["Ga", 0.8333, 1.0, 0.1749], ["Ga", 0.6667, 0.1667, 0.1749], ["Ga", 0.8333, 0.5, 0.1749], ["Ga", 0.0, 0.8333, 0.1749], ["Ga", 1.0, 0.3333, 0.1749], ["N", 0.0, 0.5, 0.1892], ["N", 0.1667, 0.8333, 0.1892], ["N", 0.0, 0.0, 0.1892], ["N", 0.1667, 0.3333, 0.1892], ["N", 0.3333, 0.6667, 0.1892], ["N", 0.3333, 0.1667, 0.1892], ["N", 0.5, 0.5, 0.1892], ["N", 0.6667, 0.8333, 0.1892], ["N", 0.5, 0.0, 0.1892], ["N", 0.6667, 0.3333, 0.1892], ["N", 0.8333, 0.6667, 0.1892], ["N", 0.8333, 0.1667, 0.1892], ["Ga", 0.0, 0.5, 0.2332], ["Ga", 0.1667, 0.8333, 0.2332], ["Ga", 0.0, 0.0, 0.2332], ["Ga", 0.1667, 0.3333, 0.2332], ["Ga", 0.3333, 0.6667, 0.2332], ["Ga", 0.3333, 0.1667, 0.2332], ["Ga", 0.5, 0.5, 0.2332], ["Ga", 0.6667, 0.8333, 0.2332], ["Ga", 0.5, 0.0, 0.2332], ["Ga", 0.6667, 0.3333, 0.2332], ["Ga", 0.8333, 0.6667, 0.2332], ["Ga", 0.8333, 0.1667, 0.2332], ["N", 0.1667, 0.6667, 0.2475], ["N", 0.3333, 1.0, 0.2475], ["N", 0.1667, 0.1667, 0.2475], ["N", 0.3333, 0.5, 0.2475], ["N", 0.5, 0.8333, 0.2475], ["N", 0.5, 0.3333, 0.2475], ["N", 0.6667, 0.6667, 0.2475], ["N", 0.8333, 1.0, 0.2475], ["N", 0.6667, 0.1667, 0.2475], ["N", 0.8333, 0.5, 0.2475], ["N", 0.0, 0.8333, 0.2475], ["N", 1.0, 0.3333, 0.2475], ["H", 0.3333, 1.0, 0.2704], ["H", 0.1667, 0.1667, 0.2704], ["H", 0.3333, 0.5, 0.2704], ["H", 0.5, 0.8333, 0.2704], ["H", 0.6667, 0.6667, 0.2704], ["H", 0.6667, 0.1667, 0.2704], ["H", 0.8333, 0.5, 0.2704], ["H", 0.0, 0.8333, 0.2704], ["H", 1.0, 0.3333, 0.2704], ["N", 0.1341, 0.8297, 0.6738], ["O", 0.5125, 0.6957, 0.8906], ["Hf", 0.6285, 0.1545, 0.699], ["O", 0.864, 0.0754, 0.8946], ["Nb", 0.8468, 0.0154, 0.9364], ["O", 0.4545, 0.1227, 0.7261], ["O", 0.3797, 0.2685, 0.8049], ["Hf", 0.9403, 0.9472, 0.8669], ["O", 0.0124, 0.5257, 0.6708], ["O", 0.2616, 0.5798, 0.8481], ["Nb", 0.5332, 0.3458, 0.9391], ["O", 0.4906, 0.5563, 0.8326], ["N", 0.6895, 0.8556, 0.955], ["O", 0.1523, 0.3396, 0.6718], ["Nb", 0.9767, 0.6236, 0.7657], ["O", 0.2019, 0.4224, 0.7889], ["O", 0.0408, 0.5819, 0.7254], ["O", 0.8357, 0.6463, 0.6688], ["O", 0.6819, 0.3251, 0.9579], ["Hf", 0.373, 0.6131, 0.8077], ["Hf", 0.0082, 0.9521, 0.76], ["O", 0.894, 0.8862, 0.9112], ["N", 0.1889, 0.0852, 0.8889], ["N", 0.2745, 0.8565, 0.847], ["Nb", 0.1748, 0.8323, 0.8072], ["O", 0.2533, 0.6532, 0.9051], ["Hf", 0.7851, 0.1403, 0.8588], ["O", 0.0256, 0.0542, 0.9564], ["O", 0.7972, 0.8728, 0.7702], ["Nb", 0.9805, 0.677, 0.6937], ["O", 0.1878, 0.7973, 0.9673], ["O", 0.2326, 0.3676, 0.9059], ["N", 0.7477, 0.5755, 0.7807], ["N", 0.154, 0.677, 0.7865], ["Nb", 0.3079, 0.4421, 0.7515], ["N", 0.5031, 0.3231, 0.8992], ["Hf", 0.4951, 0.0069, 0.8236], ["O", 0.1312, 0.8094, 0.9182], ["O", 0.3265, 0.6496, 0.6709], ["Nb", 0.5743, 0.4632, 0.8008], ["O", 0.4879, 0.5145, 0.6677], ["O", 0.6996, 0.8374, 0.7194], ["N", 0.0087, 0.8033, 0.7869], ["Nb", 0.6094, 0.2924, 0.8644], ["O", 0.8526, 0.5096, 0.9171], ["Hf", 0.0352, 0.2335, 0.808], ["O", 0.901, 0.065, 0.8363], ["Nb", 0.2795, 0.9889, 0.6993], ["N", 0.5898, 0.0175, 0.7816], ["Nb", 0.1356, 0.4083, 0.8675], ["O", 0.9417, 0.0628, 0.7247], ["Hf", 0.3679, 0.1712, 0.7617], ["O", 0.4615, 0.8016, 0.8253], ["O", 0.5589, 0.948, 0.7247], ["O", 0.8942, 0.4454, 0.7822], ["Nb", 0.1991, 0.9148, 0.8815], ["O", 0.4251, 0.1376, 0.8517], ["N", 0.3637, 0.6657, 0.9558], ["Hf", 0.5551, 0.6766, 0.9336], ["O", 0.1898, 0.3366, 0.961], ["O", 0.2799, 0.1463, 0.6739], ["Nb", 0.6283, 0.616, 0.8663], ["O", 0.8688, 0.7053, 0.961], ["O", 0.6729, 0.311, 0.6727], ["N", 0.6747, 0.2074, 0.8294], ["N", 0.9794, 0.332, 0.8437], ["N", 0.4829, 0.5406, 0.7763], ["Hf", 0.1836, 0.4866, 0.9361], ["Hf", 0.1565, 0.5045, 0.6971], ["O", 0.0026, 0.7936, 0.8731], ["O", 0.2787, 0.8452, 0.7245], ["O", 0.6845, 0.6209, 0.9095], ["N", 0.7637, 0.7745, 0.8524], ["N", 0.3582, 0.2009, 0.9553], ["O", 0.0179, 0.3898, 0.9047], ["O", 0.0247, 0.4811, 0.9591], ["Hf", 0.9126, 0.713, 0.9194], ["O", 0.6685, 0.8131, 0.6649], ["Hf", 0.396, 0.7791, 0.8707], ["O", 0.5758, 0.3022, 0.7741], ["Hf", 0.1489, 0.195, 0.7048], ["N", 0.7758, 0.1068, 0.6744], ["O", 0.9909, 0.0183, 0.6697], ["Hf", 0.202, 0.1937, 0.929], ["N", 0.7351, 0.2542, 0.8912], ["Nb", 0.4157, 0.8892, 0.7555], ["O", 0.5848, 0.9759, 0.8627], ["O", 0.3435, 0.5813, 0.7214], ["Hf", 0.7311, 0.2554, 0.782], ["Hf", 0.7346, 0.0117, 0.7531], ["O", 0.595, 0.5738, 0.7211], ["O", 0.4099, 0.7307, 0.7688], ["Nb", 0.8168, 0.9717, 0.6878], ["Nb", 0.3139, 0.8171, 0.9388], ["O", 0.1212, 0.9886, 0.8351], ["O", 0.1103, 0.1209, 0.7851], ["N", 0.1745, 0.0278, 0.7283], ["N", 0.335, 0.9823, 0.7857], ["O", 0.3754, 0.9204, 0.9005], ["O", 0.4565, 0.0161, 0.6722], ["N", 0.8401, 0.1758, 0.9528], ["N", 0.6538, 0.4612, 0.8445], ["N", 0.1902, 0.2842, 0.8466], ["Nb", 0.266, 0.1711, 0.8403], ["Nb", 0.7241, 0.6832, 0.7494], ["O", 0.746, 0.2051, 0.7369], ["O", 0.8716, 0.1733, 0.7816], ["O", 0.4675, 0.9635, 0.9584], ["O", 0.5207, 0.5057, 0.9586], ["Nb", 0.8442, 0.3411, 0.9256], ["Hf", 0.5163, 0.6632, 0.693], ["N", 0.9061, 0.7278, 0.731], ["O", 0.119, 0.3496, 0.727], ["N", 0.3221, 0.2976, 0.7348]]}, "definitions": "The barrier for holes is the channel's valence edge less the insulator's, and that for electrons is the insulator's conduction edge less the channel's. By our own rule, the glass's valence edge passes over one filled level for every 20 anions, which in oxides usually puts it 0.2 to 0.7 eV under the highest, and with nitrogen can put it further. Its conduction edge passes over up to as many empty levels that are spread over fewer than ten atoms.", "run_times": ["r²SCAN and HSE06 on the channel's crystal (4 atoms): 11 s on 16 vCPUs (Intel Xeon).", "melt, quench and vibrations of the glass with PET-MAD, 6 runs (101 atoms): 1,695 to 5,231 s each on 4 vCPUs (AMD EPYC).", "r²SCAN relaxation of the glass in the DFT code, 6 runs (101 atoms): 303 to 1,516 s each on 16 vCPUs (Intel Xeon).", "levels of the glass in the DFT code, once with HSE06 and twice with dielectric-dependent PBE0, 6 runs (101 atoms): 376 to 918 s each on 16 vCPUs (Intel Xeon).", "melt and quench of the insulator on the channel with PET-MAD, 10 runs (282 atoms): 659 to 2,137 s each on 16 vCPUs (AMD EPYC, Intel Xeon).", "r²SCAN relaxation of the stack in the DFT code, 10 runs (372 atoms): 440 to 1,296 s each on 16 vCPUs (Intel Xeon)."]}